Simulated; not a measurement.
{"formula": "NbI2F2", "space_group": "Immm", "property": "refractive index and optical absorption", "method": {"name": "r²SCAN+rVV10 by independent particles, moved to HSE06's gap, without excitons, local fields, phonons or spin–orbit coupling", "program": "dft", "known_error": "In our tests on 54 crystals with direct gaps over 1.2 eV, it missed the refractive index measured below the gap by 3% on average, while Abbe numbers were about a quarter too high, and absorption near the edge was often only half the measured."}, "notes": ["Local fields would lower the index and the absorption most for light polarised perpendicular to its chains. If p, d or f levels of I form a band edge, spin–orbit coupling mixes them, which can brighten a weak or forbidden transition, though not one that parity forbids, and can shrink the spread between polarisations.", "The onsets share the error of HSE06's gap. We have no test on such crystals, and in our tests on other compounds of early transition metals HSE06 was usually wider than the measured gap, mostly an edge of absorption, by 0.4 to 1.0 eV.", "Coordinates of k are in the reciprocal axes of the conventional cell.", "The remaining notes are on the crystal's structure and ground state.", "The gap of a halide in r²SCAN+rVV10 is typically 25 to 35% too narrow, by our tests."], "caution": "Some of these results are doubtful; see the notes after them.", "structure": {"cell": {"a": 7.484, "b": 8.146, "c": 8.401}, "sites": [["Nb", "4e", 0.2089, 0, 0], ["I", "4i", 0, 0, 0.2703], ["I", "4j", 0.5, 0, 0.226], ["F", "8n", 0.2187, 0.2309, 0]], "relaxed_in": "r²SCAN+rVV10", "starting_structure": "a calculated one from the Open Quantum Materials Database"}, "values": {"refractive_index_at_long_wavelengths": 2.27, "electronic_permittivity": 5.13, "refractive_index_at_589_nm": 2.45, "refractive_index_at_589_nm_by_polarisation": {"along a": 2.86, "along b": 1.99, "along c": 2.42}, "birefringence_at_long_wavelengths": 0.631, "birefringence_at_589_nm": 0.872, "abbe_number": 7.4, "onset_of_direct_absorption_at_1_per_μm_eV": 2.89, "onset_above_band_gap_eV": 0.11, "onset_of_direct_absorption_at_10_per_μm_eV": 3.26, "direct_absorption_at_589_nm_per_μm": 0, "efficiency_of_an_ideal_solar_cell_0.5_μm_thick_by_direct_absorption_percent": 5.5}, "ground_state": {"method": "r²SCAN+rVV10", "program": "dft", "energy_above_hull_meV_per_atom": 0, "magnetic_order": "none"}, "notes_on_the_results": {"notes": ["Every transition is moved up by 0.77 eV, which makes the least direct gap 2.86 eV, as in HSE06. The band gap in HSE06 is 2.78 eV, and without phonons nothing is absorbed between the two.", "The transition across r²SCAN+rVV10's least direct gap, at a point near k = (0, 0, 0.11), is weak: its Kane energy 2|p|²/m is 0.02 eV, as a mean over polarisations (0.00 along a, 0.06 along b and 0.00 along c). The first transition at that point whose mean Kane energy is 1 eV or more lies 0.44 eV higher.", "Some polarisation reaches 1 per μm at 2.86 eV, and each has done so by 3.09 eV. But they don't all reach it at once until 3.32 eV. By axis, it is first reached at 3.08 eV along a, 2.88 eV along b and 2.86 eV along c.", "Up to 10 eV, the mean ε₂, smoothed by 0.1 eV, has peaks of 10 at 3.4 eV, 3.8 at 4.5 eV, 7.9 at 5.5 eV and 5.2 at 7.8 eV.", "Sunlight (AM1.5G) offers 3.3 mA/cm² above the band gap of 2.78 eV, of which a film 500 nm thick on a mirror, with no reflection at its front, absorbs 2.4 by direct transitions. With only the radiative loss of a perfect absorber with that gap, a film's efficiency would be 5.5%.", "Spin–orbit coupling, which is left out, narrows the least direct gap by 0.13 eV, and may move the onsets by as much. The Abbe number would be lower, with the edge so near to blue light."]}, "run_times": {"this_property": ["HSE06 single point with band energies (10 atoms, 32 k-points, bands at 3 k-points): 20 s on 16 vCPUs (Intel Xeon).", "r²SCAN+rVV10 single point with independent-particle optics (10 atoms, 4×4×4 k-mesh, 118 bands, k·p interpolation between the k-points): 3.0 min on 4 vCPUs (Intel Xeon).", "r²SCAN+rVV10 single point with independent-particle optics (10 atoms, 4×4×4 k-mesh, 1 k-point for the optics, 29 empty bands): 41 s on 4 vCPUs (Intel Xeon).", "Together these used 20 vCPU-minutes."]}}